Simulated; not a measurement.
{"material": "Tl(0001) on N-ended TaN(10−12) (tungsten carbide structure)", "family": "metal films on conducting carbides and nitrides", "design": {"metal": "Tl(0001)", "substrate": "theta-TaN(10-12):N"}, "interface": "Tl(0001) on N-ended TaN(10−12) (tungsten carbide structure)", "metal_structure": "hcp", "model": "A clean film on a clean face, at 0 K. It is strained to a common cell with at least six of its atoms to a layer, and never to a smaller one or a multiple of that, even where the two lattices match, so it usually meets the face at many different sites. The work of adhesion is the work to part them, or twice the metal's surface energy if that is less. The contact angle follows from it by the Young–Dupré equation.", "method": "r²SCAN+rVV10 with PAW at 450 eV, in the DFT code. The learned potential PET-MAD searched for the face's reconstruction and the film's placing, and DFT relaxed the lowest that it found, with the ceramic's lower half held and the film's outer layers rigid. There is no dipole correction. Each material's crystal and surface energy, and an insulator's band edges, were calculated once beforehand, and aren't among this design's timed runs.", "check_against_measurements": {"summary": "The work of adhesion was compared with published wetting, mostly read at second hand (Samsonov 1980, Xiao 1996, Nicholas 1998, Frage 2002, and others). Nearly all is of liquid drops, whose works were divided by 0.78, the median ratio of the liquids' measured tensions to the calculated surface energies. Only six pairs on these crystals were scored, too few for a verdict. Changes between Ag, Cu, Co and Ni on TiN were 0.89 J/m² off, against 1.68 for predicting none. The one change of substrate was 2.7 J/m² off, against a single doubtful angle for Co on ZrN, so the least change is supported only for a change of metal. On TiN and TiC, Ag, Cu, Co and Sn came out 0.5 to 1.2 J/m² too high. Pairs that reacted in the laboratory or were disputed were left out, though some are allowed here, such as Co on TiC. The angle was not scored, and the height is unchecked. Those six are all on the rock salt structure. Two that were found later, Cu on Mo₂C and Ag on Ti₂SnC, were missed by 0.1 and 0.2 J/m². The second was calculated to wet fully, so its value is just twice silver's surface energy. The other structures are unchecked, as are films of Sb, Bi and compounds.", "properties": {"work of adhesion": {"bar": "missed, with an error in a change of 1.30 J/m² where at most 0.45 was allowed, on 4 independent changes where 8 were needed", "least_change_taken_as_resolved": "1.5 J/m²"}}}, "warnings": ["This face's ending names its highest atoms, or an ionic crystal's highest cation, which needn't make up its whole outer plane."], "work_of_adhesion_J_per_m2": 0.94, "work_to_part_J_per_m2": 0.95, "work_to_part_before_sides_relax_J_per_m2": 1.17, "work_to_part_by_PET_MAD_J_per_m2": 0.7, "given_back_as_sides_relax_J_per_m2": {"film": 0.12, "ceramic": 0.09}, "contact_angle_degrees": 0, "metal_surface_energy_J_per_m2": 0.47, "ceramic_surface_energy_mean_of_both_faces_J_per_m2": 3.75, "first_layer_above_highest_ceramic_atom_angstrom": 2.09, "first_layer_to_nearest_ceramic_atom": {"Tl–N": {"least_angstrom": 2.46, "mean_angstrom": 2.73, "film_atoms": 10, "film_atoms_near_the_least": 7, "near_means_within_angstrom": 0.35}, "Tl–Ta": {"least_angstrom": 3.26, "mean_angstrom": 3.56, "film_atoms": 10, "film_atoms_near_the_least": 6, "near_means_within_angstrom": 0.35}}, "in_the_top_angstrom_of_a_cell_of_the_bare_face": "1 N and 1 Ta", "area_angstrom2": 102.6, "film_principal_strains": [0.0034, -0.0304], "angle_as_laid_between_film_shortest_in_plane_bond_and_face_shortest_repeat_degrees": 30.9, "k_mesh": [4, 2, 1], "crystals": ["TaN is indexed in P-6m2, with a = 2.930 Å, c = 2.880 Å, as DFT relaxed it. It started from the Crystallography Open Database's entry 1538016, which PET-MAD relaxed first."], "structure_relaxed_by_PET_MAD": {"cell_angstrom": [[2.629, -5.237, 0.0], [15.643, 7.855, 0.0], [0.0, 0.0, 29.927]], "elements": ["N", "N", "N", "N", "N", "N", "Ta", "Ta", "Ta", "Ta", "Ta", "Ta", "N", "N", "N", "N", "N", "N", "Ta", "Ta", "Ta", "Ta", "Ta", "Ta", "N", "N", "N", "N", "N", "N", "Ta", "Ta", "Ta", "Ta", "Ta", "Ta", "N", "N", "N", "N", "N", "N", "Ta", "Ta", "Ta", "Ta", "Ta", "Ta", "N", "N", "N", "N", "N", "N", "Ta", "Ta", "Ta", "Ta", "Ta", "Ta", "N", "N", "N", "N", "N", "N", "Ta", "Ta", "Ta", "Ta", "Ta", "Ta", "N", "N", "N", "N", "N", "N", "Ta", "Ta", "Ta", "Ta", "Ta", "Ta", "Tl", "Tl", "Tl", "Tl", "Tl", "Tl", "Tl", "Tl", "Tl", "Tl", "Tl", "Tl", "Tl", "Tl", "Tl", "Tl", "Tl", "Tl", "Tl", "Tl", "Tl", "Tl", "Tl", "Tl", "Tl", "Tl", "Tl", "Tl", "Tl", "Tl", "Tl", "Tl", "Tl", "Tl", "Tl", "Tl", "Tl", "Tl", "Tl", "Tl"], "positions_angstrom": [[10.777, 3.777, 13.562], [15.968, 6.383, 13.582], [5.529, 1.143, 13.572], [12.034, 1.13, 13.587], [17.307, 3.777, 13.562], [6.868, -1.464, 13.568], [14.255, 7.165, 12.916], [3.824, 1.929, 12.915], [9.04, 4.534, 12.914], [15.573, 4.541, 12.915], [5.142, -0.696, 12.915], [10.347, 1.931, 12.915], [13.717, 3.61, 12.36], [3.29, -1.624, 12.36], [8.505, 0.992, 12.359], [12.402, 6.229, 12.359], [1.978, 0.992, 12.36], [7.19, 3.612, 12.359], [11.806, 4.291, 11.756], [1.368, -0.95, 11.745], [6.589, 1.671, 11.76], [13.109, 1.667, 11.754], [2.693, -3.564, 11.761], [7.904, -0.947, 11.746], [15.012, 5.899, 11.194], [4.584, 0.661, 11.189], [9.8, 3.281, 11.194], [16.328, 3.28, 11.196], [5.9, -1.955, 11.194], [11.112, 0.661, 11.187], [13.082, 6.572, 10.379], [2.656, 1.332, 10.378], [7.869, 3.952, 10.376], [14.399, 3.95, 10.379], [3.969, -1.283, 10.378], [9.184, 1.334, 10.376], [12.447, 2.97, 10.004], [2.018, -2.267, 10.001], [7.23, 0.355, 10.002], [11.131, 5.59, 10.003], [0.702, 0.354, 10.001], [5.918, 2.969, 10.002], [15.732, 6.26, 9.161], [5.303, 1.024, 9.161], [10.518, 3.642, 9.161], [17.047, 3.642, 9.161], [6.618, -1.595, 9.161], [11.832, 1.024, 9.161], [13.791, 5.286, 8.696], [3.362, 0.049, 8.696], [8.577, 2.667, 8.696], [15.106, 2.667, 8.696], [4.677, -2.569, 8.696], [9.891, 0.049, 8.696], [11.842, 5.946, 7.897], [1.413, 0.71, 7.897], [6.628, 3.328, 7.897], [13.157, 3.328, 7.897], [2.728, -1.909, 7.897], [7.942, 0.71, 7.897], [16.427, 4.969, 7.48], [5.998, -0.267, 7.48], [11.213, 2.351, 7.48], [15.113, 7.588, 7.48], [4.684, 2.351, 7.48], [9.898, 4.969, 7.48], [14.467, 5.625, 6.587], [4.038, 0.388, 6.587], [9.253, 3.007, 6.587], [15.782, 3.007, 6.587], [5.353, -2.23, 6.587], [10.567, 0.388, 6.587], [12.499, 4.637, 6.297], [2.07, -0.6, 6.297], [7.284, 2.019, 6.297], [13.813, 2.019, 6.297], [3.384, -3.218, 6.297], [8.599, -0.6, 6.297], [10.536, 5.289, 5.5], [0.107, 0.052, 5.5], [5.322, 2.67, 5.5], [11.851, 2.67, 5.5], [1.422, -2.566, 5.5], [6.636, 0.052, 5.5], [11.124, -2.619, 15.509], [8.42, -0.705, 15.341], [14.375, -0.979, 15.714], [11.448, 0.827, 16.086], [17.337, 0.528, 15.965], [14.479, 2.36, 15.141], [20.572, 2.135, 15.088], [17.733, 3.998, 15.936], [23.683, 3.693, 16.052], [20.758, 5.509, 15.777], [9.924, 0.001, 18.949], [9.834, -3.326, 18.67], [13.166, 1.621, 18.795], [12.85, -1.811, 18.732], [16.189, 3.156, 18.801], [15.964, -0.243, 18.939], [19.395, 4.772, 18.823], [19.122, 1.358, 18.701], [22.488, 6.321, 18.678], [22.192, 2.902, 18.912], [11.649, -3.344, 21.668], [8.77, -1.511, 21.668], [14.778, -1.773, 21.668], [11.899, 0.06, 21.668], [17.906, -0.202, 21.668], [15.027, 1.631, 21.668], [21.035, 1.369, 21.668], [18.156, 3.202, 21.668], [24.164, 2.94, 21.668], [21.285, 4.773, 21.668], [9.896, 0.148, 24.427], [9.646, -3.256, 24.427], [13.025, 1.718, 24.427], [12.775, -1.685, 24.427], [16.154, 3.289, 24.427], [15.904, -0.114, 24.427], [19.282, 4.86, 24.427], [19.033, 1.457, 24.427], [22.411, 6.431, 24.427], [22.161, 3.028, 24.427]]}, "structure_relaxed_by_DFT": {"cell_angstrom": [[2.629, -5.237, 0.0], [15.643, 7.855, 0.0], [0.0, 0.0, 29.927]], "elements": ["N", "N", "N", "N", "N", "N", "Ta", "Ta", "Ta", "Ta", "Ta", "Ta", "N", "N", "N", "N", "N", "N", "Ta", "Ta", "Ta", "Ta", "Ta", "Ta", "N", "N", "N", "N", "N", "N", "Ta", "Ta", "Ta", "Ta", "Ta", "Ta", "N", "N", "N", "N", "N", "N", "Ta", "Ta", "Ta", "Ta", "Ta", "Ta", "N", "N", "N", "N", "N", "N", "Ta", "Ta", "Ta", "Ta", "Ta", "Ta", "N", "N", "N", "N", "N", "N", "Ta", "Ta", "Ta", "Ta", "Ta", "Ta", "N", "N", "N", "N", "N", "N", "Ta", "Ta", "Ta", "Ta", "Ta", "Ta", "Tl", "Tl", "Tl", "Tl", "Tl", "Tl", "Tl", "Tl", "Tl", "Tl", "Tl", "Tl", "Tl", "Tl", "Tl", "Tl", "Tl", "Tl", "Tl", "Tl", "Tl", "Tl", "Tl", "Tl", "Tl", "Tl", "Tl", "Tl", "Tl", "Tl", "Tl", "Tl", "Tl", "Tl", "Tl", "Tl", "Tl", "Tl", "Tl", "Tl"], "positions_angstrom": [[10.766, 3.766, 13.579], [15.907, 6.351, 13.627], [5.47, 1.109, 13.619], [11.986, 1.103, 13.629], [17.277, 3.757, 13.585], [6.82, -1.492, 13.612], [14.293, 7.185, 12.889], [3.864, 1.946, 12.89], [9.086, 4.546, 12.893], [15.612, 4.552, 12.894], [5.186, -0.68, 12.888], [10.388, 1.952, 12.89], [13.738, 3.62, 12.36], [3.311, -1.618, 12.364], [8.523, 1.0, 12.362], [12.424, 6.236, 12.357], [1.995, 1.002, 12.364], [7.208, 3.621, 12.364], [11.825, 4.298, 11.738], [1.386, -0.944, 11.721], [6.608, 1.679, 11.737], [13.129, 1.674, 11.725], [2.709, -3.557, 11.741], [7.924, -0.938, 11.734], [15.026, 5.905, 11.178], [4.599, 0.669, 11.172], [9.814, 3.288, 11.173], [16.343, 3.288, 11.174], [5.914, -1.948, 11.172], [11.125, 0.668, 11.177], [13.092, 6.576, 10.375], [2.666, 1.336, 10.377], [7.879, 3.955, 10.378], [14.41, 3.954, 10.376], [3.979, -1.279, 10.376], [9.193, 1.338, 10.377], [12.461, 2.975, 10.004], [2.031, -2.257, 10.005], [7.244, 0.362, 10.006], [11.144, 5.599, 10.004], [0.717, 0.359, 10.005], [5.932, 2.976, 10.006], [15.732, 6.26, 9.161], [5.303, 1.024, 9.161], [10.518, 3.642, 9.161], [17.047, 3.642, 9.161], [6.618, -1.595, 9.161], [11.832, 1.024, 9.161], [13.791, 5.286, 8.696], [3.362, 0.049, 8.696], [8.577, 2.667, 8.696], [15.106, 2.667, 8.696], [4.677, -2.569, 8.696], [9.891, 0.049, 8.696], [11.842, 5.946, 7.897], [1.413, 0.71, 7.897], [6.628, 3.328, 7.897], [13.157, 3.328, 7.897], [2.728, -1.909, 7.897], [7.942, 0.71, 7.897], [16.427, 4.969, 7.48], [5.998, -0.267, 7.48], [11.213, 2.351, 7.48], [15.113, 7.588, 7.48], [4.684, 2.351, 7.48], [9.898, 4.969, 7.48], [14.467, 5.625, 6.587], [4.038, 0.388, 6.587], [9.253, 3.007, 6.587], [15.782, 3.007, 6.587], [5.353, -2.23, 6.587], [10.567, 0.388, 6.587], [12.499, 4.637, 6.297], [2.07, -0.6, 6.297], [7.284, 2.019, 6.297], [13.813, 2.019, 6.297], [3.384, -3.218, 6.297], [8.599, -0.6, 6.297], [10.536, 5.289, 5.5], [0.107, 0.052, 5.5], [5.322, 2.67, 5.5], [11.851, 2.67, 5.5], [1.422, -2.566, 5.5], [6.636, 0.052, 5.5], [11.16, -2.693, 15.499], [8.383, -0.819, 15.525], [14.471, -1.082, 15.753], [11.528, 0.714, 16.138], [17.535, 0.433, 16.051], [14.55, 2.258, 15.141], [20.683, 2.051, 15.111], [17.862, 3.864, 15.972], [23.821, 3.614, 16.134], [20.907, 5.443, 15.902], [9.872, 0.022, 18.904], [9.777, -3.306, 18.854], [13.137, 1.642, 18.827], [12.788, -1.8, 18.591], [16.121, 3.152, 18.685], [15.899, -0.252, 18.926], [19.333, 4.762, 18.903], [19.122, 1.367, 18.738], [22.465, 6.349, 18.68], [22.123, 2.911, 18.825], [11.637, -3.32, 21.563], [8.758, -1.488, 21.563], [14.765, -1.75, 21.563], [11.886, 0.083, 21.563], [17.894, -0.178, 21.563], [15.015, 1.654, 21.563], [21.023, 1.392, 21.563], [18.144, 3.225, 21.563], [24.152, 2.963, 21.563], [21.272, 4.796, 21.563], [9.884, 0.171, 24.321], [9.634, -3.233, 24.321], [13.012, 1.742, 24.321], [12.763, -1.662, 24.321], [16.141, 3.312, 24.321], [15.892, -0.091, 24.321], [19.27, 4.884, 24.321], [19.02, 1.48, 24.321], [22.398, 6.454, 24.321], [22.149, 3.051, 24.321]]}, "work_of_adhesion_is_capped": "The calculated work to part is larger than the metal's own work of cohesion, so the work of adhesion is the latter. The work to part is the interface's, and a margin of under about 0.1 J/m² doesn't settle which would break first.", "run_times": ["search of a film's placings with PET-MAD (124 atoms): 119 s on 16 vCPUs (AMD EPYC).", "r²SCAN+rVV10 relaxation of a slab, 5 runs (40 to 124 atoms): 57 to 477 s each on 16 vCPUs (AMD EPYC, Intel Xeon)."]}